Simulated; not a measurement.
{"formula": "LuPd3", "space_group": "Pm-3m", "property": "relaxed structure and ground state", "method": {"name": "optB88-vdW", "program": "VASP 6.6.1", "in_general": "The crystal is relaxed with density functional theory in VASP, a plane-wave PAW code, using optB88-vdW, a nonlocal van der Waals functional, with spin. DFT starts from a learned potential's guess (PET-MAD or PET-OMat) where that lies near the starting structure, and from the starting structure too where the guess goes far. A few collinear magnetic orders are tried wherever a moment survives, and the relaxation keeps the starting symmetry unless such an order lowers it. All this is at 0 K, for perfectly ordered crystals, without zero-point energy, spin–orbit coupling or a Hubbard U. VASP gives the energies, forces and stresses, and our own optimiser moves the atoms and the cell, with the stress corrected for the finite cutoff."}, "values": {"volume_Å3_per_atom": 16.95, "density_g_per_cm3": 12.11, "formation_energy_eV_per_atom": -0.923, "band_gap_eV": 0.0, "magnetic_order": "none"}, "structure": {"cell": {"a": 4.077}, "sites": [["Lu", "1a", 0, 0, 0], ["Pd", "3c", 0, 0.5, 0.5]], "relaxed_in": "optB88-vdW", "starting_structure": "a measured one from the Crystallography Open Database", "before_relaxation": {"space_group": "Pm-3m", "cell": {"a": 4.029}, "sites": [["Lu", "1a", 0, 0, 0], ["Pd", "3c", 0, 0.5, 0.5]]}}, "measured": ["Measured at an unlisted temperature: a = 4.029 Å (Erdmann and Keller, Journal of Solid State Chemistry 7, 40, 1973; COD 1523562). The relaxed volume is 3.6% larger."], "notes_on_the_results": {"notes": ["Relaxed LuPd₃: space group Pm-3m, 4 atoms in the primitive cell, 16.95 Å³ per atom, 12.11 g/cm³", "Neighbours: Lu has 12 Pd at 2.88 Å [cuboctahedron]. Pd has 4 Lu at 2.88 Å and 8 Pd at 2.88 Å [cuboctahedron].", "Formation energy: −0.923 eV per atom, from hcp Lu (space group P6_3/mmc) and fcc Pd (space group Fm-3m, ferromagnetic in optB88-vdW, unlike the real metal).", "Magnetism: no moments. No lower state came from starting with parallel spins.", "Band gap (optB88-vdW): none, so it is a metal. The density of states at the Fermi level, averaged over about 0.1 eV, is 0.56 per eV per atom."]}, "run_times": {"this_calculation": ["VASP, optB88-vdW single point, 3 runs (4 atoms, light settings): from 22 s (500 k-points) to 37 s (500 k-points, spin-polarised) on 16 vCPUs, summing to 86 s.", "The learned potential PET-OMat, finite-difference Hessian to precondition DFT's relaxation, 2 runs (4 atoms): 8 to 9 s each on 4 vCPUs (AMD EPYC).", "VASP, optB88-vdW relaxation, 2 runs (4 atoms, 3 steps): 68 s (250 k-points) and 2.0 min (1,458 k-points) on 16 vCPUs.", "VASP, optB88-vdW single point with band energies (4 atoms, 686 k-points, bands at 78 k-points): 48 s on 16 vCPUs (Intel Xeon).", "Together these used 88 vCPU-minutes."]}}